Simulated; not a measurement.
{"formula": "Mn6O5F7", "space_group": "P1", "property": "orbital make-up of the electronic states", "method": {"name": "r²SCAN+U (U = 1.7 eV on Mn), with Löwdin's projections of the states", "program": "our DFT code", "known_error": "In our tests on eleven compounds of Cr to Ni, VASP's U, which acts on other orbitals than our DFT code's, gave the d states 1 to 9 points more of the valence edge, in one made the lowest empty state another band's, and moved the d states' centre up by up to 0.4 eV and the anion's p down by up to 0.6 in the five where those were compared, while another choice of orbitals often changes a share by 10 to 60% of itself."}, "notes": ["Our DFT code projects the states on free atoms' orbitals, made orthogonal by Löwdin's method, and our own script averages over energy, so counts and shares are approximate.", "A shell's centre is the mean energy of the middle 80% of its filled states, over all its element's atoms, and its marks are the means around their 10% and 90% points. Its count includes its share of the bonds, so a formally empty shell has one too.", "What a shell has below the lowest energy that is counted, as in the 2s bands of N, O and F, is left out, so its count can be short.", "Energies are from the Fermi level, and states are counted down to −12 eV. A shell may have gaps between its marks, so its centre is a mean and needn't be a level. Weight in a distant band can pull a mark far out, and the centre too.", "The U lowers the filled states of the shell that it acts on and raises the empty ones, so these figures depend on its size.", "Densities of states are of both spins, and are converged to about 5%, except beside narrow peaks and in dips. Those at the Fermi level are averaged over about 0.1 eV, so beside a steep edge they take in its tail.", "The rest of the states lies in shells that aren't named, such as most elements' outer s, or in no orbital, as between the atoms. Most metals' empty p shells aren't projected on, so their neighbours' counts and shares take in part of that weight.", "The remaining notes are on the crystal's structure and ground state.", "r²SCAN+U can choose the wrong magnetic order, or give one to a crystal that really has none."], "caution": "The crystal's structure or ground state is in some doubt; see the notes after the results.", "values": {"filled_shells": {"Mn 3d": {"electrons_per_atom": 4.9, "centre_eV": -4.22, "lower_mark_eV": -6.9, "upper_mark_eV": -1.7}, "O 2p": {"electrons_per_atom": 5.1, "centre_eV": -3.85, "lower_mark_eV": -6.4, "upper_mark_eV": -1.5}, "F 2p": {"electrons_per_atom": 5.7, "centre_eV": -5.89, "lower_mark_eV": -7.5, "upper_mark_eV": -3.7}}, "states_at_the_fermi_level_per_eV_per_atom": 0.088, "mean_states_per_eV_per_atom_in_ranges_from_the_fermi_level": {"−1.5 to 0 eV": 0.19, "−0.3 to 0 eV": 0.12, "0 to 0.3 eV": 0.16, "0 to 1.5 eV": 0.16}, "shares_at_the_fermi_level_percent": {"Mn 3d": 56, "O 2p": 28, "F 2p": 9, "the rest": 8}, "states_at_the_fermi_level_per_eV_per_atom_of_its_element": {"Mn 3d": 0.15, "O 2p": 0.088, "F 2p": 0.019}}, "structure": {"cell": {"a": 5.52, "b": 5.646, "c": 7.182, "alpha": 74.25, "beta": 74.67, "gamma": 72.33}, "sites": [["Mn", "1a", 0, 0, 0], ["Mn", "1a", 0.0057, 0.0293, 0.4928], ["Mn", "1a", 0.3688, 0.2831, 0.138], ["Mn", "1a", 0.403, 0.3408, 0.6629], ["Mn", "1a", 0.694, 0.6602, 0.3197], ["Mn", "1a", 0.7032, 0.6735, 0.8237], ["O", "1a", 0.1031, 0.094, 0.2073], ["O", "1a", 0.4973, 0.4389, 0.8537], ["O", "1a", 0.6619, 0.9898, 0.1558], ["O", "1a", 0.7267, 0.3309, 0.4911], ["O", "1a", 0.9105, 0.9105, 0.7828], ["F", "1a", 0.0323, 0.3815, 0.8134], ["F", "1a", 0.0821, 0.6039, 0.1604], ["F", "1a", 0.2876, 0.235, 0.4692], ["F", "1a", 0.3025, 0.7225, 0.4897], ["F", "1a", 0.3745, 0.9637, 0.8463], ["F", "1a", 0.6109, 0.5338, 0.1267], ["F", "1a", 0.7624, 0.7821, 0.5248]], "relaxed_in": "r²SCAN+U (U = 1.7 eV on Mn)", "starting_structure": "a calculated one from the Materials Project"}, "ground_state": {"method": "r²SCAN+U", "program": "our DFT code", "energy_above_hull_meV_per_atom": 43, "magnetic_order": "ferromagnetic", "kind_of_order_is_decided_in_this_method": false}, "notes_on_the_results": {"notes": ["Within 1.5 eV of the Fermi level the density of states, per eV and atom and averaged over about 0.1 eV, is highest (0.47) at −1.40 eV. It stays above half of that from −2.83 to −1.18 eV, which reaches beyond those 1.5 eV. Within 1.5 eV of the Fermi level it is lowest (0.020) at −0.70 eV.", "The remaining notes are on the crystal's structure and ground state.", "Another structure of this formula, one from the Materials Project in space group C2, lies 6 meV per atom below the crystal.", "The electrons with a U may settle in several states, and this is the lowest that a search found in this cell.", "The crystal comes out as a metal with its U, which suits insulators: a U favours moments, and an order of charges or orbitals that would open a gap can be missed."]}, "run_times": {"this_property": ["Our DFT code, r²SCAN+U single point with density of states (18 atoms, 294 k-points, 1,690-point k-mesh for the density of states, spin-polarised): 15 min on 16 vCPUs (Intel Xeon)."]}}